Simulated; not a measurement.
{"formula": "Sr6Te5Se", "space_group": "C2/m", "property": "lattice thermal conductivity", "of": {"temperature_K": 600}, "method": {"name": "the phonons' Boltzmann equation with three-phonon, four-phonon and isotope scattering, and wave-like tunnelling between branches, on forces from r²SCAN+rVV10", "program": "The DFT code, phono3py 4.13 and FourPhonon 1.3, with our own scripts for the force constants", "known_error": "In our test of r²SCAN near 300 K on 44 crystals that are bonded in three dimensions, it lay typically 13% above single crystals' measured values and 50% above polycrystals', and one in ten was off by a factor of 2."}, "notes": ["Te and Se are ordered here on sites with like surroundings, over which a real sample may mix them at random. The conductivity is the ordered model's. Scattering by disorder is left out, so the disordered alloy's may be several times lower, above all where it mixes unlike masses.", "The conductivity is a mean over directions, for the perfect lattice as it is at 0 K, whether or not that survives to this temperature.", "The force constants were fitted to the forces in 118 randomly displaced supercells, with Born charges found by perturbation theory with r²SCAN.", "The strongest bonds set the cubic forces' share, which says little of a loosely held atom.", "The carriers' medians are weighted by the heat that each mode carries, and that of the free path needn't be the product of the other two. These medians follow whichever modes still carry the heat, so more scattering can raise them.", "Branches are counted from the lowest at each wavevector.", "The phonons' mesh has 810 wavevectors, and a listed mode's share of the heat is that of all its equivalent wavevectors together. The modes nearest Γ also stand for the longer waves that the mesh misses, so their shares, and those of the lowest frequencies, depend on the mesh. The four-phonon rates are sampled at random, so the lifetime and share of a mode that is scattered mostly that way can be far off.", "Tunnelling between branches is in the conductivity, and is left out of the shares of the heat and of the medians.", "This cell is nearly made up of copies of a smaller one, whose branches it folds together, so tunnelling's share isn't settled. In our test, on structures that a learned potential relaxed and with its forces, practically pure MgO, Si and AlN in cells of 16 to 64 atoms got 11 to 25% less conductivity than in their own cells, and up to 22% of it counted as tunnelling, against under 1%.", "An element's sites are numbered in the order in which the structure lists them.", "Wavevectors q are in the reciprocal axes of the conventional cell. After ≡ comes the shortest equivalent one.", "The values leave out spin–orbit coupling.", "The remaining notes are on the crystal's structure and ground state.", "The gap in r²SCAN+rVV10 is typically 20 to 30% too narrow, by our tests.", "With spin–orbit coupling a gap in r²SCAN+rVV10 is usually too narrow, so it needn't be nearer the real one than the gap without."], "structure": {"cell": {"a": 8.083, "b": 13.996, "c": 8.078, "beta": 109.49}, "sites": [["Sr", "4i", 0.259, 0, 0.7451], ["Sr", "8j", 0.2429, 0.3385, 0.7443], ["Te", "2a", 0, 0, 0], ["Te", "4g", 0, 0.3309, 0], ["Te", "4h", 0, 0.1664, 0.5], ["Se", "2d", 0, 0.5, 0.5]], "relaxed_in": "r²SCAN+rVV10", "starting_structure": "a calculated one from the Alexandria database"}, "values": {"conductivity_W_per_m_K": 2.9, "conductivity_by_axis_W_per_m_K": {"a": 3.0, "b": 2.8, "c": 3.0}, "principal_conductivities_W_per_m_K": [2.8, 2.9, 3.1], "isotopically_pure_conductivity_W_per_m_K": 3.0, "conductivity_in_100_nm_grains_W_per_m_K": 2.3, "conductivity_by_axis_within_one_100_nm_grain_W_per_m_K": {"a": 2.4, "b": 2.1, "c": 2.3}, "frequency_below_which_heat_is_carried_in_100_nm_grains_cm-1": {"50%": 55, "90%": 93}, "percent_of_heat_by_the_lowest_three_branches_in_100_nm_grains": 50, "lattice_thermal_diffusivity_mm2_per_s": 2.6, "isochoric_heat_capacity_MJ_per_m3_K": 1.15, "heat_carriers": {"median_free_path_nm": 16, "median_speed_km_per_s": 1.8, "median_lifetime_ps": 8.3, "percent_of_heat_capacity_that_carries_half_the_heat": 3.7}, "frequency_below_which_heat_is_carried_cm-1": {"50%": 47, "90%": 88}, "percent_of_heat_by_frequency_cm-1": {"0 to 10": 3, "10 to 20": 16, "20 to 30": 11, "30 to 40": 11, "40 to 50": 12, "50 to 60": 14, "60 to 70": 10, "70 to 80": 7, "80 to 90": 7, "90 to 100": 5, "over 100": 4}, "percent_of_heat_by_branch": {"1": 30, "2": 16, "3": 15, "4": 4, "5": 4, "6": 4, "7 to 36": 27}, "modes_that_carry_the_most_heat": [{"branch": 1, "at": "q = (0, 1/5, 0)", "equivalent_wavevectors": 2, "frequency_cm-1": 9, "speed_km_per_s": 1.9, "lifetime_ps": 440, "percent_of_heat": 2.6}, {"branch": 2, "at": "q = (1/9, 0, −1/9)", "equivalent_wavevectors": 2, "frequency_cm-1": 10, "speed_km_per_s": 1.8, "lifetime_ps": 320, "percent_of_heat": 1.8}, {"branch": 1, "at": "q = (1/9, 0, −1/9)", "equivalent_wavevectors": 2, "frequency_cm-1": 10, "speed_km_per_s": 1.8, "lifetime_ps": 320, "percent_of_heat": 1.8}, {"branch": 1, "at": "q = (1/9, 1/5, 0)", "equivalent_wavevectors": 4, "frequency_cm-1": 13, "speed_km_per_s": 1.9, "lifetime_ps": 140, "percent_of_heat": 1.6}, {"branch": 1, "at": "q = (0, 1/5, 1/9)", "equivalent_wavevectors": 4, "frequency_cm-1": 13, "speed_km_per_s": 1.9, "lifetime_ps": 140, "percent_of_heat": 1.5}, {"branch": 3, "at": "q = (1/9, 0, 0)", "equivalent_wavevectors": 2, "frequency_cm-1": 17, "speed_km_per_s": 3.5, "lifetime_ps": 66, "percent_of_heat": 1.4}, {"branch": 3, "at": "q = (0, 0, 1/9)", "equivalent_wavevectors": 2, "frequency_cm-1": 17, "speed_km_per_s": 3.5, "lifetime_ps": 66, "percent_of_heat": 1.4}, {"branch": 1, "at": "q = (1/9, 1/5, 1/9)", "equivalent_wavevectors": 4, "frequency_cm-1": 17, "speed_km_per_s": 1.8, "lifetime_ps": 140, "percent_of_heat": 1.0}], "heat_capacity_weighted_anharmonic_linewidth_percent_of_frequency": 2.6, "that_linewidth_without_four_phonon_scattering_percent": 1.2, "cubic_forces_at_classical_thermal_displacements_percent_of_harmonic": 28, "four_phonon_percent_of_heat_carrying_phonons_scattering": 18, "tunnelling_percent_of_conductivity": null}, "ground_state": {"method": "r²SCAN+rVV10", "program": "dft", "energy_above_hull_meV_per_atom": 11, "magnetic_order": "none"}, "notes_on_the_results": {"notes": ["The direction of the lowest principal value lies along b.", "The conductivity would be 31% higher without four-phonon scattering, and unchanged in the relaxation-time approximation.", "Our own correction for the longest sound waves, which phono3py's mesh samples poorly, gives 6% of the conductivity.", "The grains' walls are taken to scatter every phonon. The conductivity in grains includes 0.36 W/(m K) of tunnelling, which was calculated again with the walls' scattering added to the modes' widths. The values by axis within one grain include tunnelling.", "Tunnelling isn't calculated again for the mean values without four-phonon scattering and with one isotope of each element, but is held at 0.36 W/(m K).", "By the fitted force constants, the lowest optical mode at Γ is 66 cm⁻¹, with 59% of its kinetic energy on Te (31% on Te3 and 28% on Te2) and 41% on Sr (35% on Sr2); and the lowest mode of the waves that double the cell, at the zone-boundary point q = (1, 0, 0) ≡ (0, 1, 0), is 41 cm⁻¹, with 61% of its kinetic energy on Te (31% on Te2 and 31% on Te3) and 39% on Sr (39% on Sr2). A mode can be low because its atoms are heavy, so these shares needn't show which atom is held most loosely.", "A separate calculation of its harmonic spectrum, by frozen waves, found no imaginary mode at its own wavevectors."]}, "run_times": {"this_property": ["Drawing of randomly displaced supercells: 1 s on 4 vCPUs (Intel Xeon).", "r²SCAN+rVV10 single point, 122 runs: from 7 s (36 atoms, 4 k-points) to 49 s (60 atoms, 2×2×2 k-mesh) on 16 vCPUs, summing to 33 min.", "r²SCAN DFPT permittivity and Born charges with their ground state (12 atoms, 36 k-points, further k-points of its own for the field's response): 31 s on 16 vCPUs (AMD EPYC).", "phono3py and FourPhonon, phonon Boltzmann transport with three-phonon scattering and randomly sampled four-phonon processes, after a fit of force constants to given forces (12 atoms, 810 three-phonon q-points): 5.3 min on 16 vCPUs (Intel Xeon).", "Together these used 10 vCPU-hours."]}}